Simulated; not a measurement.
{"formula": "K2ZnSb(SH)S3", "space_group": "P-1", "property": "point defect", "of": {"defect": "S vacancy", "site": ["S", "2i", 0.4956, 0.1804, 0.7573]}, "method": {"name": "r²SCAN supercell at one k-point, searched from several starting structures in PBEsol, corrected for its size, and set against HSE06's band edges", "program": "VASP 6.6.1, with our DFT code for the band edges and the permittivity, and pydefect 0.10.1 for the correction", "known_error": "Seven anion vacancies' levels were 0.6 eV from measured ones on average; formation energies were 0.5 eV off for Schottky and Frenkel pairs, nearly all in halides, and a like calculation of neutral oxygen vacancies was 0.8 eV off."}, "notes": ["The band edges are HSE06's, by our DFT code, 3.7 eV apart. Aligned by the mean electrostatic potential, HSE06's valence-band top lies 0.36 eV below r²SCAN's, and its conduction-band bottom 0.20 eV above r²SCAN's, whose gap is 3.13 eV with the supercell's settings. These values leave out spin–orbit coupling, which narrows the ground state's gap by 0.03 eV. Unless it is said below, a deep level stays put while those edges move, so its depth changes by that edge's shift.", "Only the nearest neighbours are listed, so longer bonds may be left out.", "The remaining notes are on the crystal's structure and ground state.", "The gap in r²SCAN is typically 20 to 30% too narrow, by our tests."], "caution": "Some of these results are doubtful; see the notes after them.", "values": {"stable_charges": null, "transition_levels": null, "formation_energy_with_fermi_level_at_valence_band_top_eV": null, "formation_energy_with_fermi_level_in_mid_gap_eV": null}, "structure": {"cell": {"a": 7.101, "b": 7.383, "c": 8.703, "alpha": 78.2, "beta": 89.04, "gamma": 86.51}, "sites": [["K", "2i", 0.205, 0.154, 0.0563], ["K", "2i", 0.268, 0.8866, 0.5828], ["Zn", "2i", 0.2617, 0.6241, 0.2147], ["Sb", "2i", 0.2523, 0.395, 0.6188], ["H", "2i", 0.4009, 0.6319, 0.9069], ["S", "2i", 0.0062, 0.8049, 0.2948], ["S", "2i", 0.2192, 0.6129, 0.9501], ["S", "2i", 0.3041, 0.3216, 0.3589], ["S", "2i", 0.4956, 0.1804, 0.7573]], "relaxed_in": "r²SCAN", "starting_structure": "a calculated one from the Open Quantum Materials Database"}, "ground_state": {"method": "r²SCAN", "program": "our DFT code", "energy_above_hull_meV_per_atom": 0, "magnetic_order": "none"}, "notes_on_the_results": {"notes": ["Charges from +4 to −2 were calculated, in a supercell of 54 atoms whose images lie 10.6 Å apart. There, at one mean-value k-point, away from Γ, VASP relaxed 23 defect structures with PBEsol, and then, with r²SCAN, the best at each charge that the defect held. A relaxation stops, often at its first step in the second functional, once it is predicted to gain under 4 meV more in the first or 8 meV in the second, and that gain is counted. One that runs out of steps may have up to 50 meV left. The size correction (after Kumagai and Oba) uses a static permittivity of 6.4 to 9.7 by axis. Of three sites it is on the one that is lowest at a charge of +2, by 0.07 and 1.80 eV in PBEsol. Its other charges were started only there, and on another site its levels may differ. Of the four sites that S has, only three were calculated.", "The defect's levels aren't settled, since at a charge of +4 the whole cell rearranged. Started from the same rearrangement, the perfect supercell gains nothing that matters in PBEsol, so the rearrangement is the defect's own, and reaches too far for this cell.", "The study goes on without counting those runs of the defect, so none of the numbers below is settled. That leaves no calculated state at a charge of +4, though one there may be stable. It may lie far lower, so any formation energy below may be far too high, and any charge beyond those that were calculated is a guess. As the Fermi level rises through the gap, the defect's charge goes from +2 to +1, then 0, then −2. (+2/+1) lies 1.08 eV above the valence-band top and 2.61 eV below the conduction-band bottom. (+1/0) lies 1.59 eV above the valence-band top and 2.10 eV below the conduction-band bottom. (0/−2) lies 3.00 eV above the valence-band top and 0.69 eV below the conduction-band bottom. It takes more than one electron at once (negative U), and there the charge −1 lies 0.14 eV higher.", "At a charge of +2, its nearest Zn (at first 2.36 Å away) moves about 0.9 Å outwards, and its nearest Sb (at first 2.43 Å away) moves about 0.6 Å outwards, and one S and one Sb have formed a bond of 2.63 Å. At a charge of +1, with one unpaired electron and 65% of the atoms' spin on one Sb, its nearest Zn (at first 2.36 Å away) moves about 0.8 Å outwards, and its nearest Sb (at first 2.43 Å away) moves about 0.1 Å inwards. At a charge of 0, its nearest Zn (at first 2.36 Å away) moves about 0.45 Å inwards, and its nearest Sb (at first 2.43 Å away) moves about 0.25 Å inwards. At a charge of −2, one Sb atom nearby moves 1.1 Å, and then has 1 S at 2.51 Å, 1 Zn at 2.69 Å and 1 Sb at 2.95 Å.", "Formation energy, not settled: 1.89 eV with the Fermi level in mid-gap (−0.77 eV at the valence-band top and 0.52 eV at the conduction-band bottom), with a chemical potential, counted from the element at 0 K, of −0.40 eV for S, in equilibrium with solid ZnS from the Materials Project, solid KSbS₂ from the Materials Project, solid K₃SbS₃ from the Materials Project and solid K₃SbS₄ from the Materials Project. By these energies the crystal can't form from H₂ at 1000 K and 1 bar (−0.71 eV for H), so the growth that needs the least of that gas is taken, whether or not it is the best. Under the conditions that favour it least, it costs 0.40 eV more. Where the energy is below zero, the defect would form until it had moved the Fermi level.", "At a charge of +1 the defect can capture an electron from the conduction-band bottom, which frees 2.10 eV. Its luminescence isn't settled, since its levels aren't, so these numbers are only for information. The atoms then move, by 13.0 amu^½ Å in mass-weighted distance, and give 0.73 eV to phonons, so the emission peaks at 1.38 eV. Of that relaxation, 0.20 eV is the correction for the cell's size, mostly for the ions' polarisation beyond it. The motion and its forces are only those within the cell. By the forces that set off that motion, the phonons' mean energy is 21 meV, and so the Huang–Rhys factor is 34. That makes the band 0.29 eV wide at half its height in the cold, and 0.47 eV at 300 K. The two states' parabolas cross 0.65 eV up, which is the classical barrier to capture without light. Any error in HSE06's gap passes into these energies.", "At a charge of +4 at least one starting structure didn't settle, or rearranged the whole cell, and is left out.", "These further numbers aren't settled. A state at a charge of +4 isn't counted, since the whole cell rearranged. If it is counted, then by r²SCAN's own states, at +4, +2, +1, 0, −1 and −2, the uncounted state at a charge of +4 misses being stable by 0.65 eV."]}, "run_times": {"this_property": ["Our DFT code, r²SCAN single point (18 atoms, 24 k-points): 14 s on 4 vCPUs (AMD EPYC).", "Our DFT code, HSE06 single point with band energies (18 atoms, 18 k-points, bands at 5 k-points): 3.5 min on 16 vCPUs (AMD EPYC).", "Our DFT code, r²SCAN single point with band energies (18 atoms, 48 k-points, bands at 4 k-points): 6 s on 16 vCPUs (AMD EPYC).", "Our DFT code, r²SCAN DFPT Γ-point phonons, permittivity and Born charges with their ground state (18 atoms, 24 k-points, further k-points of its own for the field's response): 75 s on 16 vCPUs (AMD EPYC).", "pydefect, finite-size charge corrections, 25 runs: 2 to 3 s each on 4 vCPUs, summing to 62 s.", "Its runs, timed or not, include those on the perfect crystal, and any on an element, but not those behind its hull of competing phases."]}}